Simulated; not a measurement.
{"formula": "Pd8Zn2Si", "space_group": "Immm", "property": "plasma frequency and Fermi velocity", "method": {"name": "r²SCAN", "program": "The DFT code and BoltzTraP2 26.3.1", "known_error": "In our tests on 28 metals, its plasma frequencies missed the measured ones by 13% in the median and were mostly too high, most of all in the magnets Fe and FeSn, at 1.7 and 2.6 times the measured."}, "notes": ["BoltzTraP2 interpolated the bands from 221 irreducible k-points. The sums over the Fermi surface are at 300 K, without spin–orbit coupling. The plasma frequency is Drude's, unscreened. All electrons are taken to have one mean free path λ, which isn't calculated. Correlations that make electrons heavier are left out."], "structure": {"cell": {"a": 4.379, "b": 5.686, "c": 13.057}, "sites": [["Pd", "4g", 0, 0.2551, 0], ["Pd", "4i", 0, 0, 0.1808], ["Pd", "8l", 0, 0.2397, 0.3613], ["Zn", "4j", 0.5, 0, 0.3143], ["Si", "2b", 0, 0.5, 0.5]], "relaxed_in": "r²SCAN", "starting_structure": "a calculated one from the Alexandria database"}, "values": {"plasma_frequency_eV": 4.41, "rms_fermi_velocity_1e5_m_per_s": 6.21, "resistivity_times_mean_free_path_1e-16_ohm_m2": 16.6, "lowest_plasma_frequency_eV": 3.95, "highest_plasma_frequency_eV": 4.76, "resistivity_times_mean_free_path_along_best_axis_1e-16_ohm_m2": 14.9, "resistivity_times_mean_free_path_along_worst_axis_1e-16_ohm_m2": 18.9}, "ground_state": {"method": "r²SCAN", "program": "dft", "energy_above_hull_meV_per_atom": 64, "magnetic_order": "none"}, "notes_on_the_results": {"notes": ["The plasma frequency is 4.76 eV along c, 4.49 along b and 3.95 along a, with a root mean square of 4.41. On their own k-mesh, these sums have 0.29 states per eV and atom at the Fermi level.", "The resistivity times λ is 14.9 × 10⁻¹⁶ Ω m² along c, 16.5 along b and 18.9 along a, with a harmonic mean of 16.6."]}, "run_times": {"this_property": ["r²SCAN single point with band energies, 3 runs (11 atoms, 320 k-points): from 7 s (bands at 93 k-points) to 20 s (bands at 320 k-points) on 16 vCPUs, summing to 43 s.", "BoltzTraP2, band interpolation and Boltzmann transport, 2 runs (11 atoms): 8 s (5 bands, 93 irreducible k-points) and 9 s (6 bands, 221 irreducible k-points) on 4 vCPUs (AMD EPYC).", "Together these used 13 vCPU-minutes."]}}